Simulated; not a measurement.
{"formula": "PtHg2", "space_group": "P4/mmm", "property": "sound speeds, the Debye temperature, and rough estimates of the thermal conductivity", "method": {"name": "Christoffel's equation for sound, starting from the crystal as relaxed in RPBE", "program": "dft", "run_in": "RPBE", "by_quantity": ["Debye temperature, longitudinal speed of sound, transverse speed of sound: RPBE, from the elastic constants"], "in_general": "The elastic constants, from strained cells in the ground state's own method, give the speeds and the Debye temperature. Cahill's model gives the conductivity of a glass, and Slack's formula a rough one for the crystal, with no scattering calculated and the anharmonicity guessed from Poisson's ratio. In our test on 51 measured crystals, with r²SCAN's elastic constants, Slack's was typically off by a factor of 2.6, either way. The ground state's own program gives the stresses. Our own scripts fit the elastic constants to them, and apply the published formulas."}, "structure": {"cell": {"a": 4.901, "c": 2.994}, "sites": [["Pt", "1a", 0, 0, 0], ["Hg", "2e", 0, 0.5, 0.5]], "relaxed_in": "RPBE", "starting_structure": "a measured one from the Crystallography Open Database"}, "values": {"longitudinal_sound_speed_of_a_polycrystal_in_km/s": 2.72, "shear_sound_speed_of_a_polycrystal_in_km/s": 1.29, "Debye_mean_of_the_sound_speeds_in_km/s": 1.41, "highest_sound_speed_in_any_direction_in_km/s": 3.45, "lowest_sound_speed_in_any_direction_in_km/s": 0.89, "acoustic_impedance_of_a_polycrystal_in_MRayl": 37.4, "Debye_temperature_from_the_elastic_constants_in_K": 146, "least_lattice_thermal_conductivity_at_300_K_by_Cahill's_model_in_W/(m_K)": 0.35, "lattice_thermal_conductivity_at_300_K_by_Slack's_formula_in_W/(m_K)": null}, "notes_on_the_results": {"notes": ["Sound, from the elastic constants by the DFT code's RPBE: in a polycrystal 2.72 km/s lengthwise and 1.29 in shear, from a bulk modulus of 71.3 GPa, a shear modulus of 22.9 GPa and a density of 13.77 g/cm³. Its acoustic impedance is 37.4 MRayl.", "The three waves' speeds in km/s are 2.83, 1.15 and 0.89 along a; 3.45, 1.15 and 1.15 along c. Over all directions they range from 0.89 to 3.45.", "Debye temperature: 146 K, from a mean speed of 1.41 km/s, which is over the single crystal's directions and weights the slowest waves most.", "Cahill's model gives 0.35 W/(m K) at 300 K for the conductivity that its lattice would have as a glass, which is roughly the least that it could have.", "In RPBE it is a metal, whose electrons carry and scatter heat, so Slack's estimate is left out."]}, "run_times": {"this_calculation": ["RPBE relaxation in a fixed cell for the elastic constants, 4 runs (3 atoms, 5,625 k-points, 1 step): 5 to 9 s each on 16 vCPUs (AMD EPYC), summing to 29 s."]}}